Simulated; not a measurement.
{"material": "BiOBr on Bi₂Te₃", "family": "stacked monolayers of unlike semiconductors", "design": {"first": "Bi2Te3", "second": "BiOBr"}, "what": "The band offsets of one monolayer on another. The barrier for an electron is the second sheet's conduction edge less the first's, and for a hole the first's valence edge less the second's. Where a sheet's two faces are of different elements, the one named last faces the other sheet. A polar sheet's free structure may be given either way up. No sheet's stability was tested. Structures are Cartesian, in Å.", "method": "The programs are VASP 6.6.1 (our patched build r9) and our DFT code, both without spin polarisation. Each free sheet is relaxed in r²SCAN+rVV10 in VASP, within its structure type, after a rough relaxation in PBEsol. Its band edges against the vacuum are from HSE06 in VASP, plus a shift by spin–orbit coupling. Its r²SCAN edges, which are given for comparison, are also VASP's, without the coupling. For Bi₂Te₃, the spin–orbit shift is the difference between HSE06's bands with and without the coupling, in our DFT code. That sheet's bands are then interpolated onto a finer k-mesh, with the help of r²SCAN's bands with the coupling, also from our DFT code. For BiOBr, the spin–orbit shift is the difference between HSE06's bands with and without the coupling, in our DFT code. That sheet's bands are then interpolated onto a finer k-mesh, with the help of r²SCAN's bands with the coupling, also from our DFT code. A slightly strained common cell gives the spacing, the binding and the dipole that joining makes, which is added to the offsets. The stack is relaxed in r²SCAN+rVV10 in VASP, with no dipole correction, and then in our DFT code, with a dipole correction, to forces of 0.03 eV/Å. Its binding and dipole are from single points in r²SCAN+rVV10 in our DFT code, with a dipole correction and without spin–orbit coupling. The common cell stands for a twisted or incommensurate stack, on which the spacing and binding depend. The sheets' mixing of states and screening of each other are left out, as are excitons, and an alloy is one ordered cell. The check against measurements used only VASP, with spin–orbit shifts from r²SCAN, so the steps in our DFT code are untested against measurement.", "check_against_measurements": {"summary": "No barrier for electrons was scored against a measurement in this family. Five between dichalcogenides of Mo, W or Pt were missed by 0.07 eV on average (Baranowski 2017, Li 2021, Catanzaro 2023, Zhao 2024, Zhang 2025). The one that was found for another sheet, from MoS₂ into BN, is converted from two measurements for holes that disagree (Xing 2020, Huberich 2026), and the calculation is 1.3 eV under their mean. The barrier for holes failed its check, mostly through doubtful measurements that it missed by up to 2.8 eV, as from WSe₂ into SnS₂ (Zribi 2019). It was 0.4 to 0.5 eV too small into BN from three dichalcogenides (Ulstrup 2019, Sushko 2020, Magorrian 2022), and 0.4 too large from MoSe₂ into PbI₂ (Xiao 2020). From WS₂ into GaS it is 0.97 eV, against 0.58 for stoichiometric GaS and 0.92 for a sulphur-poor film (Lu 2021). The least change below is a guess from those misses. No binding energy was checked.", "properties": {"barrier for electrons": {"bar": "unchecked", "least_change_taken_as_resolved": "0.6 eV"}}, "failed": {"barrier for holes": "an error in a change of 1.12 eV, against a bar of 0.35 and 1.07 for predicting no change, mostly through three doubtful measurements among nine"}}, "caution": "Some of these results are doubtful; see the notes after them.", "first": {"name": "Bi2Te3", "formula": "Bi2Te3", "structure_type": "five planes, like Bi₂Te₃", "edges_against_the_facing_vacuum_eV": {"r2SCAN": {"valence": -5.629, "conduction": -4.309}, "HSE06": {"valence": -5.79, "conduction": -4.307}, "HSE06_with_spin_orbit_shift": {"valence": -5.586, "conduction": -5.146}}, "edges_in_this_cell's_zone": ["0.28 Å⁻¹ from Γ", "Γ"], "gap_eV": 0.439, "least_direct_gap_eV": 0.609, "vacuum_rise_from_far_to_facing_side_eV": -0.0, "before_relaxing": {"symbols": ["Te", "Bi", "Te", "Bi", "Te"], "cell": [[4.5, 0.0, 0.0], [-2.25, 3.897114, 0.0], [0.0, 0.0, 20.0]], "positions": [[0.0, 0.0, 7.0], [0.0, 2.598076, 8.5], [2.25, 1.299038, 10.0], [0.0, 0.0, 11.5], [0.0, 2.598076, 13.0]]}, "relaxed": {"symbols": ["Te", "Bi", "Te", "Bi", "Te"], "cell": [[4.37051, 0.0, 0.0], [-2.185255, 3.784972, 0.0], [0.0, 0.0, 21.554565]], "positions": [[0.0, 0.0, 7.0], [-0.0, 2.523315, 8.7212], [2.185255, 1.261657, 10.777283], [-0.0, 0.0, 12.833365], [0.0, 2.523315, 14.554565]]}}, "second": {"name": "BiOBr", "formula": "BiOBr", "structure_type": "square, like PbFCl", "edges_against_the_facing_vacuum_eV": {"r2SCAN": {"valence": -7.564, "conduction": -4.671}, "HSE06": {"valence": -7.965, "conduction": -4.554}, "HSE06_with_spin_orbit_shift": {"valence": -7.894, "conduction": -4.886}}, "edges_in_this_cell's_zone": ["0.43 Å⁻¹ from Γ", "Γ"], "gap_eV": 3.008, "least_direct_gap_eV": 3.494, "vacuum_rise_from_far_to_facing_side_eV": 0.0, "before_relaxing": {"symbols": ["Br", "Bi", "O", "O", "Bi", "Br"], "cell": [[3.876, 0.0, 0.0], [0.0, 3.876, 0.0], [0.0, 0.0, 19.5568]], "positions": [[0.0, 1.938, 7.0], [1.938, 0.0, 8.57], [0.0, 0.0, 9.7784], [1.938, 1.938, 9.7784], [0.0, 1.938, 10.9868], [1.938, 0.0, 12.5568]]}, "relaxed": {"symbols": ["Br", "Bi", "O", "O", "Bi", "Br"], "cell": [[3.898325, 0.0, 0.0], [0.0, 3.898325, 0.0], [0.0, 0.0, 19.696938]], "positions": [[0.0, 1.949162, 7.0], [1.949162, 0.0, 8.593389], [0.0, 0.0, 9.848469], [1.949162, 1.949162, 9.848469], [0.0, 1.949162, 11.103549], [1.949162, 0.0, 12.696938]]}}, "alignment": "type I, with both carriers lowest in Bi₂Te₃", "barriers_from_first_into_second_eV": {"electron": 0.217, "hole": 2.352}, "stack": {"principal_strains": [[0.0151, -0.0134], [0.0139, -0.0144]], "spacing_A": 3.52, "rigid_binding_meV_per_A2": 11.7, "rise_of_second_sheet_by_the_dipole_eV": -0.043, "before_relaxing": {"symbols": ["Te", "Bi", "Te", "Bi", "Te", "Te", "Bi", "Te", "Bi", "Te", "Te", "Bi", "Te", "Bi", "Te", "Te", "Bi", "Te", "Bi", "Te", "Te", "Bi", "Te", "Bi", "Te", "Te", "Bi", "Te", "Bi", "Te", "Te", "Bi", "Te", "Bi", "Te", "Te", "Bi", "Te", "Bi", "Te", "Te", "Bi", "Te", "Bi", "Te", "Te", "Bi", "Te", "Bi", "Te", "Te", "Bi", "Te", "Bi", "Te", "Br", "Bi", "O", "O", "Bi", "Br", "Br", "Bi", "O", "O", "Bi", "Br", "Br", "Bi", "O", "O", "Bi", "Br", "Br", "Bi", "O", "O", "Bi", "Br", "Br", "Bi", "O", "O", "Bi", "Br", "Br", "Bi", "O", "O", "Bi", "Br", "Br", "Bi", "O", "O", "Bi", "Br", "Br", "Bi", "O", "O", "Bi", "Br", "Br", "Bi", "O", "O", "Bi", "Br", "Br", "Bi", "O", "O", "Bi", "Br", "Br", "Bi", "O", "O", "Bi", "Br", "Br", "Bi", "O", "O", "Bi", "Br"], "cell": [[11.629315, 0.0, 0.0], [0.410629, 15.670535, 0.0], [0.0, 0.0, 30.716503]], "positions": [[8.793653, 12.821347, 7.0], [8.026629, 10.447023, 8.7212], [6.314385, 12.346483, 10.777283], [8.793653, 12.821347, 12.833365], [8.026629, 10.447023, 14.554565], [9.738873, 8.547565, 7.0], [8.97185, 6.173241, 8.7212], [7.259606, 8.0727, 10.777283], [9.738873, 8.547565, 12.833365], [8.97185, 6.173241, 14.554565], [10.684094, 4.273782, 7.0], [9.917071, 1.899458, 8.7212], [8.204827, 3.798918, 10.777283], [10.684094, 4.273782, 12.833365], [9.917071, 1.899458, 14.554565], [4.602141, 14.245941, 7.0], [3.835117, 11.871617, 8.7212], [2.122873, 13.771077, 10.777283], [4.602141, 14.245941, 12.833365], [3.835117, 11.871617, 14.554565], [5.547361, 9.972159, 7.0], [4.780338, 7.597835, 8.7212], [3.068094, 9.497294, 10.777283], [5.547361, 9.972159, 12.833365], [4.780338, 7.597835, 14.554565], [6.492582, 5.698376, 7.0], [5.725559, 3.324053, 8.7212], [4.013315, 5.223512, 10.777283], [6.492582, 5.698376, 12.833365], [5.725559, 3.324053, 14.554565], [7.437803, 1.424594, 7.0], [7.081408, 14.720805, 8.7212], [4.958536, 0.94973, 10.777283], [7.437803, 1.424594, 12.833365], [7.081408, 14.720805, 14.554565], [1.355849, 11.396753, 7.0], [0.588826, 9.022429, 8.7212], [10.505897, 10.921888, 10.777283], [1.355849, 11.396753, 12.833365], [0.588826, 9.022429, 14.554565], [2.30107, 7.12297, 7.0], [1.534047, 4.748647, 8.7212], [11.451118, 6.648106, 10.777283], [2.30107, 7.12297, 12.833365], [1.534047, 4.748647, 14.554565], [3.246291, 2.849188, 7.0], [2.479268, 0.474864, 8.7212], [0.767024, 2.374324, 10.777283], [3.246291, 2.849188, 12.833365], [2.479268, 0.474864, 14.554565], [0.0, 0.0, 7.0], [11.27292, 13.296211, 8.7212], [9.560676, 15.195671, 10.777283], [0.0, 0.0, 12.833365], [11.27292, 13.296211, 14.554565], [2.55619, 11.922901, 23.716503], [0.566643, 9.964085, 22.123114], [0.617971, 11.922901, 20.868034], [2.504862, 9.964085, 20.868034], [2.55619, 11.922901, 19.612954], [0.566643, 9.964085, 18.019565], [6.432628, 11.922901, 23.716503], [4.443081, 9.964085, 22.123114], [4.49441, 11.922901, 20.868034], [6.3813, 9.964085, 20.868034], [6.432628, 11.922901, 19.612954], [4.443081, 9.964085, 18.019565], [10.309067, 11.922901, 23.716503], [8.31952, 9.964085, 22.123114], [8.370848, 11.922901, 20.868034], [10.257738, 9.964085, 20.868034], [10.309067, 11.922901, 19.612954], [8.31952, 9.964085, 18.019565], [2.453533, 8.005268, 23.716503], [0.463986, 6.046451, 22.123114], [0.515314, 8.005268, 20.868034], [2.402204, 6.046451, 20.868034], [2.453533, 8.005268, 19.612954], [0.463986, 6.046451, 18.019565], [6.329971, 8.005268, 23.716503], [4.340424, 6.046451, 22.123114], [4.391753, 8.005268, 20.868034], [6.278643, 6.046451, 20.868034], [6.329971, 8.005268, 19.612954], [4.340424, 6.046451, 18.019565], [10.20641, 8.005268, 23.716503], [8.216862, 6.046451, 22.123114], [8.268191, 8.005268, 20.868034], [10.155081, 6.046451, 20.868034], [10.20641, 8.005268, 19.612954], [8.216862, 6.046451, 18.019565], [2.350876, 4.087634, 23.716503], [0.361329, 2.128817, 22.123114], [0.412657, 4.087634, 20.868034], [2.299547, 2.128817, 20.868034], [2.350876, 4.087634, 19.612954], [0.361329, 2.128817, 18.019565], [6.227314, 4.087634, 23.716503], [4.237767, 2.128817, 22.123114], [4.289096, 4.087634, 20.868034], [6.175986, 2.128817, 20.868034], [6.227314, 4.087634, 19.612954], [4.237767, 2.128817, 18.019565], [10.103753, 4.087634, 23.716503], [8.114205, 2.128817, 22.123114], [8.165534, 4.087634, 20.868034], [10.052424, 2.128817, 20.868034], [10.103753, 4.087634, 19.612954], [8.114205, 2.128817, 18.019565], [2.248219, 0.17, 23.716503], [0.6693, 13.881719, 22.123114], [0.31, 0.17, 20.868034], [2.607519, 13.881719, 20.868034], [2.248219, 0.17, 19.612954], [0.6693, 13.881719, 18.019565], [6.124657, 0.17, 23.716503], [4.545738, 13.881719, 22.123114], [4.186438, 0.17, 20.868034], [6.483957, 13.881719, 20.868034], [6.124657, 0.17, 19.612954], [4.545738, 13.881719, 18.019565], [10.001095, 0.17, 23.716503], [8.422177, 13.881719, 22.123114], [8.062877, 0.17, 20.868034], [10.360395, 13.881719, 20.868034], [10.001095, 0.17, 19.612954], [8.422177, 13.881719, 18.019565]]}, "relaxed": {"symbols": ["Te", "Bi", "Te", "Bi", "Te", "Te", "Bi", "Te", "Bi", "Te", "Te", "Bi", "Te", "Bi", "Te", "Te", "Bi", "Te", "Bi", "Te", "Te", "Bi", "Te", "Bi", "Te", "Te", "Bi", "Te", "Bi", "Te", "Te", "Bi", "Te", "Bi", "Te", "Te", "Bi", "Te", "Bi", "Te", "Te", "Bi", "Te", "Bi", "Te", "Te", "Bi", "Te", "Bi", "Te", "Te", "Bi", "Te", "Bi", "Te", "Br", "Bi", "O", "O", "Bi", "Br", "Br", "Bi", "O", "O", "Bi", "Br", "Br", "Bi", "O", "O", "Bi", "Br", "Br", "Bi", "O", "O", "Bi", "Br", "Br", "Bi", "O", "O", "Bi", "Br", "Br", "Bi", "O", "O", "Bi", "Br", "Br", "Bi", "O", "O", "Bi", "Br", "Br", "Bi", "O", "O", "Bi", "Br", "Br", "Bi", "O", "O", "Bi", "Br", "Br", "Bi", "O", "O", "Bi", "Br", "Br", "Bi", "O", "O", "Bi", "Br", "Br", "Bi", "O", "O", "Bi", "Br"], "cell": [[11.629315, 0.0, 0.0], [0.410629, 15.670535, 0.0], [0.0, 0.0, 30.843301]], "positions": [[8.760034, 12.883493, 7.055273], [7.988696, 10.486077, 8.763181], [6.273151, 12.359981, 10.809463], [8.764576, 12.803014, 12.849052], [8.00868, 10.403828, 14.532256], [9.694939, 8.600859, 7.053205], [8.947262, 6.202788, 8.767916], [7.230455, 8.076905, 10.813608], [9.734321, 8.514897, 12.825368], [9.003395, 6.131286, 14.554106], [10.665888, 4.32883, 7.061168], [9.904022, 1.931242, 8.777551], [8.204305, 3.800776, 10.839937], [10.701341, 4.230739, 12.876722], [9.920712, 1.839146, 14.608871], [4.577178, 14.296213, 7.059421], [3.800501, 11.902816, 8.768278], [2.098749, 13.766332, 10.828082], [4.573771, 14.221032, 12.907356], [3.806699, 11.814878, 14.603738], [5.501881, 10.016712, 7.055936], [4.749915, 7.621447, 8.76878], [3.03149, 9.484985, 10.815817], [5.518626, 9.94875, 12.85836], [4.793615, 7.568692, 14.59089], [6.46478, 5.742815, 7.063365], [5.711202, 3.345483, 8.785043], [4.007434, 5.200722, 10.838967], [6.49358, 5.671263, 12.880521], [5.747792, 3.297291, 14.629492], [7.425704, 1.482799, 7.064667], [7.057705, 14.756285, 8.779363], [4.94843, 0.945294, 10.839682], [7.431317, 1.403309, 12.900604], [7.057036, 14.677176, 14.602093], [1.313259, 11.45058, 7.050185], [0.555594, 9.053621, 8.755472], [10.478699, 10.93632, 10.807201], [1.337156, 11.357522, 12.87036], [0.577675, 8.939983, 14.559399], [2.265261, 7.162827, 7.056054], [1.520174, 4.767061, 8.771599], [11.447708, 6.63544, 10.824943], [2.305908, 7.076059, 12.877765], [1.554631, 4.683335, 14.620844], [3.233779, 2.892191, 7.06494], [2.4658, 0.498632, 8.78197], [0.775775, 2.35861, 10.846507], [3.2515, 2.810602, 12.923637], [2.46547, 0.410126, 14.649919], [11.613181, 0.062864, 7.059327], [11.245563, 13.336556, 8.765612], [9.549998, 15.214988, 10.827816], [11.622608, -0.037642, 12.902965], [11.227823, 13.211941, 14.579937], [2.575461, 11.932408, 23.801242], [0.583425, 9.968365, 22.215148], [0.64066, 11.930292, 20.96772], [2.522091, 9.967328, 20.951324], [2.571794, 11.924809, 19.70368], [0.583119, 10.000095, 18.142973], [6.446845, 11.929825, 23.800617], [4.454877, 9.966534, 22.213772], [4.513377, 11.925673, 20.96173], [6.390743, 9.964947, 20.95645], [6.443876, 11.924369, 19.708415], [4.465136, 9.950857, 18.100133], [10.325407, 11.932721, 23.799474], [8.331455, 9.965803, 22.21634], [8.383173, 11.92446, 20.967319], [10.2741, 9.967657, 20.966251], [10.323473, 11.92437, 19.714285], [8.347056, 9.942485, 18.165317], [2.465145, 8.004175, 23.804222], [0.476544, 6.042448, 22.208536], [0.53243, 8.008594, 20.970876], [2.409976, 6.045368, 20.943476], [2.466542, 8.0064, 19.710526], [0.449984, 6.076748, 18.100653], [6.337455, 8.001409, 23.803058], [4.34782, 6.040481, 22.207756], [4.397072, 8.003131, 20.968729], [6.282056, 6.041045, 20.955315], [6.33873, 8.006379, 19.716421], [4.334422, 6.023025, 18.108447], [10.219688, 8.003563, 23.802183], [8.224628, 6.041786, 22.210126], [8.276485, 8.003337, 20.976751], [10.166105, 6.043508, 20.953652], [10.220135, 8.005813, 19.721551], [8.195661, 6.047351, 18.154223], [2.35851, 4.082689, 23.796609], [0.375313, 2.127695, 22.195285], [0.421006, 4.088606, 20.951977], [2.310154, 2.13039, 20.935291], [2.362237, 4.088291, 19.69049], [0.377503, 2.138504, 18.082613], [6.235303, 4.079439, 23.795419], [4.247379, 2.127495, 22.194464], [4.292529, 4.084241, 20.954019], [6.185613, 2.124887, 20.937512], [6.235868, 4.088201, 19.696097], [4.237906, 2.121534, 18.096679], [10.114385, 4.082203, 23.795162], [8.124084, 2.128059, 22.196505], [8.175768, 4.08517, 20.956174], [10.064266, 2.129859, 20.934948], [10.116029, 4.088165, 19.700999], [8.108488, 2.131743, 18.093378], [2.263436, 0.175711, 23.793453], [0.68789, 13.888745, 22.201939], [0.323786, 0.174738, 20.948354], [2.627716, 13.887806, 20.942938], [2.262336, 0.171608, 19.683102], [0.714922, 13.898578, 18.123954], [6.139372, 0.172535, 23.793103], [4.559833, 13.888729, 22.200505], [4.203884, 0.171515, 20.946908], [6.499258, 13.88386, 20.938649], [6.135612, 0.171351, 19.688799], [4.573995, 13.884822, 18.086486], [10.014707, 0.175884, 23.792562], [8.435884, 13.887535, 22.202802], [8.077222, 0.170914, 20.947366], [10.377488, 13.88916, 20.947155], [10.014651, 0.171186, 19.693825], [8.466689, 13.860109, 18.104877]]}}, "notes_on_the_results": {"warnings": ["One barrier is too near zero for this method to settle the type of alignment."]}, "run_times": ["HSE06 bands of a free sheet in our DFT code, on 12×12 k-points, 2 runs (5 to 6 atoms): 51 to 75 s each on 16 vCPUs (AMD EPYC, Intel Xeon).", "HSE06 bands of a free sheet with spin–orbit coupling in our DFT code, on 12×12 k-points, 2 runs (5 to 6 atoms): 944 to 3,155 s each on 16 vCPUs (Intel Xeon).", "r²SCAN bands of a free sheet with spin–orbit coupling in our DFT code, on 24×24 k-points, 2 runs (5 to 6 atoms): 64 to 75 s each on 16 vCPUs (Intel Xeon).", "relaxation in r²SCAN+rVV10, in our DFT code (127 atoms): 166 s on 16 vCPUs (AMD EPYC).", "single point in r²SCAN+rVV10, in our DFT code, 3 runs (55 to 127 atoms): 54 to 137 s each on 16 vCPUs (AMD EPYC, Intel Xeon)."]}